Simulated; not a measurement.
{"formula": "SrRhPdAs2", "space_group": "I-4m2", "property": "plasma frequency and Fermi velocity", "method": {"name": "r²SCAN", "program": "The DFT code and BoltzTraP2 26.3.1", "known_error": "In our tests on 28 metals, its plasma frequencies missed the measured ones by 13% in the median and were mostly too high, most of all in the magnets Fe and FeSn, at 1.7 and 2.6 times the measured."}, "notes": ["BoltzTraP2 interpolated the bands from 444 irreducible k-points. The sums over the Fermi surface are at 300 K, without spin–orbit coupling. The plasma frequency is Drude's, unscreened. All electrons are taken to have one mean free path λ, which isn't calculated. Correlations that make electrons heavier are left out."], "values": {"plasma_frequency_eV": 3.95, "rms_fermi_velocity_1e5_m_per_s": 4.22, "resistivity_times_mean_free_path_1e-16_ohm_m2": 14.9, "lowest_plasma_frequency_eV": 3.75, "highest_plasma_frequency_eV": 4.33, "resistivity_times_mean_free_path_along_best_axis_1e-16_ohm_m2": 14.3, "resistivity_times_mean_free_path_along_worst_axis_1e-16_ohm_m2": 16.2}, "structure": {"cell": {"a": 4.333, "c": 10.513}, "sites": [["Sr", "2a", 0, 0, 0], ["Rh", "2c", 0, 0.5, 0.25], ["Pd", "2d", 0, 0.5, 0.75], ["As", "4e", 0, 0, 0.3689]], "relaxed_in": "r²SCAN", "starting_structure": "a calculated one from the Alexandria database"}, "ground_state": {"method": "r²SCAN", "program": "dft", "energy_above_hull_meV_per_atom": 76, "magnetic_order": "none"}, "notes_on_the_results": {"notes": ["The plasma frequency is 3.75 eV in the ab plane and 4.33 along c, with a root mean square of 3.95. On their own k-mesh, these sums have 0.66 states per eV and atom at the Fermi level.", "The resistivity times λ is 14.3 × 10⁻¹⁶ Ω m² in the ab plane and 16.2 along c, with a harmonic mean of 14.9."]}, "run_times": {"this_property": ["r²SCAN single point with band energies, 4 runs (5 atoms, 512 k-points): from 17 s (bands at 89 k-points) to 34 s (bands at 320 k-points) on 4 vCPUs (AMD EPYC), summing to 1.7 min.", "r²SCAN single point with band energies (5 atoms, 512 k-points, bands at 444 k-points): 13 s on 16 vCPUs (AMD EPYC).", "BoltzTraP2, band interpolation and Boltzmann transport, 3 runs (5 atoms, 5 bands): from 6 s (89 irreducible k-points) to 7 s (444 irreducible k-points) on 4 vCPUs (Intel Xeon), summing to 19 s.", "Together these used 12 vCPU-minutes."]}}